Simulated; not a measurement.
{"formula": "BaAu2AlGe", "space_group": "P4/nmm", "property": "Bader charges", "method": {"name": "r²SCAN, with Bader's analysis of the density", "program": "our DFT code", "known_error": "In our tests on over 100 crystals, our DFT code's and VASP's mean charges of an element differed by 0.01 e in the median, and by about 0.3 e at most, in perchlorates, where our DFT code's match a calculation with all the electrons."}, "notes": ["Sites are numbered by element in the order of the structure's list, and are given only where an element's atoms differ by 0.05 e or more.", "A Bader charge is not an oxidation state: in a salt it's usually smaller, and in an alloy it also counts how the atoms share the space.", "Our own script averages the atoms' charges, and gives any maximum of the density on a bond between two like atoms of a non-metal or metalloid to those atoms.", "Electrons between the atoms, as in an electride, count as an atom's unless the density has a maximum there.", "The values leave out spin–orbit coupling."], "values": {"mean_charges_e": {"Ba": 1.29, "Au": -1.43, "Al": 1.53, "Ge": 0.04}, "charges_of_unlike_sites_e": {"Au1": -0.63, "Au2": -2.22}, "mean_basin_volumes_Å3": {"Ba": 25.1, "Au": 29.0, "Al": 10.5, "Ge": 19.6}}, "structure": {"origin_choice": 2, "cell": {"a": 4.579, "c": 10.793}, "sites": [["Ba", "2c", 0.25, 0.25, 0.2422], ["Au", "2a", 0.75, 0.25, 0], ["Au", "2c", 0.25, 0.25, 0.6189], ["Al", "2b", 0.75, 0.25, 0.5], ["Ge", "2c", 0.25, 0.25, 0.8693]], "relaxed_in": "r²SCAN", "starting_structure": "a calculated one from the Open Quantum Materials Database"}, "ground_state": {"method": "r²SCAN", "program": "our DFT code", "energy_above_hull_meV_per_atom": 62, "magnetic_order": "none"}, "run_times": {"this_property": ["Our DFT code, r²SCAN single point with Bader charges (10 atoms, 384 k-points): 29 s on 4 vCPUs (AMD EPYC)."]}}